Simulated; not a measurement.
{"formula": "Mg3RhAu2In3", "space_group": "P-62m", "property": "electric field gradients and quadrupole couplings", "method": {"name": "r²SCAN", "program": "dft", "known_error": "These runs use's own PAW data, which differ from the ground state's."}, "notes": ["The gradients are for atoms at rest. Vzz is the tensor's principal value of largest size. A coupling is the size of eQVzz/h, for the isotope's tabulated quadrupole moment Q (Stone, IAEA, INDC(NDS)-0833, 2021).", "Spin–orbit coupling is left out, which can move the gradients at and beside Au and In. In our tests it moved some heavy elements' by next to nothing, and Bi's in Bi₂Se₃ by over half."], "caution": "Some of these results are doubtful; see the notes after them.", "structure": {"cell": {"a": 7.69, "c": 3.395}, "sites": [["Mg", "3f", 0.3836, 0, 0], ["Rh", "1a", 0, 0, 0], ["Au", "2d", "1/3", "2/3", 0.5], ["In", "3g", 0.7264, 0, 0.5]], "relaxed_in": "r²SCAN", "starting_structure": "a calculated one from the Alexandria database"}, "values": {"sites": {"Mg": {"Vzz_1e21_V_per_m2": 0.51, "asymmetry": 0.07, "isotope": "25Mg", "quadrupole_coupling_size_MHz": 2.44, "highest_NQR_line_MHz": 0.73}, "Rh": {"Vzz_1e21_V_per_m2": 5.51, "asymmetry": 0.0}, "Au": {"Vzz_1e21_V_per_m2": 19.5, "asymmetry": 0.0, "Vzz_axis": "along c", "isotope": "197Au", "quadrupole_coupling_size_MHz": 258, "highest_NQR_line_MHz": 129}, "In": {"Vzz_1e21_V_per_m2": -8.11, "asymmetry": 0.05, "isotope": "115In", "quadrupole_coupling_size_MHz": 151, "highest_NQR_line_MHz": 25.2}}}, "ground_state": {"method": "r²SCAN", "program": "dft", "energy_above_hull_meV_per_atom": 10, "magnetic_order": "none"}, "notes_on_the_results": {"notes": ["By Löwdin's projections in the DFT code, Au's d orbitals hold 9.74 electrons, and dxy + dx²−y² − (dxz + dyz)/2 − dz² is −0.06, with z along the axis of Vzz. These counts move charge from anions to cations, so they compare only between sites with like neighbours, and to about 0.03 electron. A positive imbalance makes Vzz more positive, but uneven p orbitals, which aren't counted, often outweigh it.", "The gradient at Au is less sure than the known error says. Those of linear gold(I) were 11 to 38% too small, and those of square-planar gold(III) up to 1.9 mm/s off, most of all where the measured one is near zero.", "At Mg, Rh and In, a coarser mesh of k-points may change the gradient by up to a quarter, or by 0.04 × 10²¹ V/m² where it is small."]}, "run_times": {"this_property": ["r²SCAN single point with electric field gradients (9 atoms, 2,904 k-points): 82 s on 4 vCPUs (Intel Xeon).", "r²SCAN single point with electric field gradients on a coarser k-mesh as a check (9 atoms, 1,539 k-points): 85 s on 4 vCPUs (Intel Xeon).", "r²SCAN single point (9 atoms, 735 k-points): 35 s on 4 vCPUs (AMD EPYC).", "Together these used 13 vCPU-minutes."]}}